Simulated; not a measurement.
{"formula": "CsLiHfSe3", "space_group": "Cmcm", "property": "orbital make-up of the electronic states", "method": {"name": "r²SCAN+rVV10, with Löwdin's projections of the states", "program": "our DFT code", "known_error": "In our tests on 61 crystals, our DFT code and VASP agreed within 0.05 eV on a centre and 1 point on a share nine times in ten, but another choice of orbitals often changes a share by 10 to 60% of itself, and typically moves a centre by 0.1 eV, or by 0.3 for an early metal's d and 0.7 for a metal's p."}, "notes": ["Our DFT code projects the states on free atoms' orbitals, made orthogonal by Löwdin's method, and our own script averages over energy, so counts and shares are approximate.", "A shell's centre is the mean energy of the middle 80% of its filled states, over all its element's atoms, and its marks are the means around their 10% and 90% points. Its count includes its share of the bonds, so a formally empty shell has one too.", "Energies are from the valence-band top, and states are counted down to −17 eV. A shell may have gaps between its marks, so its centre is a mean and needn't be a level. Weight in a distant band can pull a mark far out, and the centre too.", "The shares of the highest filled and the lowest empty state are means over any states that are degenerate with them. Those within 0.3 eV can differ, since a flatter band nearby can outweigh that state.", "The rest of the states lies in shells that aren't named, such as most elements' outer s, or in no orbital, as between the atoms. Most metals' empty p shells aren't projected on, so their neighbours' counts and shares take in part of that weight.", "The empty d shell of Cs isn't projected on, so the other atoms' shares take in part of that weight.", "These states are calculated without spin–orbit coupling, which would split Cs 5p, Hf 5d and Se 4p.", "The remaining notes are on the crystal's structure and ground state.", "The gap in r²SCAN+rVV10 is typically 20 to 30% too narrow, by our tests.", "With spin–orbit coupling a gap in r²SCAN+rVV10 is usually too narrow, so it needn't be nearer the real one than the gap without."], "structure": {"cell": {"a": 3.937, "b": 15.591, "c": 10.401}, "sites": [["Cs", "4c", 0, 0.2596, 0.25], ["Li", "4c", 0, 0.5421, 0.25], ["Hf", "4a", 0, 0, 0], ["Se", "4c", 0, 0.9507, 0.25], ["Se", "8f", 0, 0.3851, 0.5418]], "relaxed_in": "r²SCAN+rVV10", "starting_structure": "a calculated one from the Open Quantum Materials Database"}, "values": {"filled_shells": {"Cs 5p": {"electrons_per_atom": 6.0, "centre_eV": -8.14, "lower_mark_eV": -8.6, "upper_mark_eV": -7.8}, "Hf 5d": {"electrons_per_atom": 2.6, "centre_eV": null, "lower_mark_eV": null, "upper_mark_eV": -1.5}, "Se 4p": {"electrons_per_atom": 4.9, "centre_eV": -2.06, "lower_mark_eV": -3.7, "upper_mark_eV": -0.7}}, "shares_within_0.3_eV_of_the_valence_band_top_percent": {"Se 4p": 94, "Hf 5d": 3, "the rest": 2}, "shares_within_0.3_eV_of_the_conduction_band_bottom_percent": {"Hf 5d": 82, "Se 4p": 8, "the rest": 10}, "shares_of_the_highest_filled_state_percent": {"Se 4p": 99, "the rest": 1}, "shares_of_the_lowest_empty_state_percent": {"Hf 5d": 95, "the rest": 5}}, "ground_state": {"method": "r²SCAN+rVV10", "program": "our DFT code", "energy_above_hull_meV_per_atom": 0, "magnetic_order": "none"}, "notes_on_the_results": {"notes": ["Part of Hf 5d lies far down, among the s bands, which pull its lower mark down to −10.1 eV, and can pull its centre too, which comes out at −3.19 eV, so neither is given as a value.", "The highest energy at which Cs 5p holds most of the states is −7.65 eV, and the next band begins 2.95 eV above that."]}, "run_times": {"this_property": ["Our DFT code, r²SCAN+rVV10 single point with density of states (12 atoms, 147 k-points, 1,350-point k-mesh for the density of states): 84 s on 16 vCPUs (Intel Xeon)."]}}